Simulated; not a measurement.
{"formula": "Li2NiMn2O6", "space_group": "Cmce", "property": "band gap and magnetic moments under pressure", "method": {"name": "r²SCAN+U (U = 2.4 eV on Ni and 1.7 eV on Mn), from cells of slightly less and more volume with the shape and atoms relaxed, at 0 K", "program": "dft", "known_error": "In our tests of r²SCAN on nine mostly stiff crystals without moments, the gap's dE/d ln V was on average 1.0 eV from the measured one and its dE/dP 7 meV per GPa, though a soft crystal's error per GPa can be many times that, and those tests say nothing of a magnet's slopes."}, "notes": ["The remaining notes are on the crystal's structure and ground state.", "In our tests on oxides, the gap in r²SCAN with a U missed measured ones by 0.5 eV on average, and was about as often too wide as too narrow.", "r²SCAN+U can choose the wrong magnetic order, or give one to a crystal that really has none."], "caution": "Some of these results are doubtful; see the notes after them.", "values": {"gap_slope_with_pressure_meV_per_GPa": 18.9, "gap_slope_with_log_volume_eV": -1.92, "least_direct_gap_slope_with_log_volume_eV": -1.28, "log_moment_slope_with_log_volume": 0.32, "hydrostatic_bulk_modulus_GPa": 101}, "structure": {"cell": {"a": 8.635, "b": 4.976, "c": 10.087}, "sites": [["Li", "8e", 0.25, 0.0802, 0.25], ["Ni", "4a", 0, 0, 0], ["Mn", "8d", 0.3372, 0, 0], ["O", "8f", 0, 0.1483, 0.5992], ["O", "16g", 0.1812, 0.1778, 0.8951]], "relaxed_in": "r²SCAN+U (U = 2.4 eV on Ni and 1.7 eV on Mn)", "starting_structure": "a measured one from the Crystallography Open Database"}, "ground_state": {"method": "r²SCAN+U", "program": "dft", "energy_above_hull_meV_per_atom": 85, "band_gap_eV": 2.1, "magnetic_order": "antiferromagnetic", "kind_of_order_is_decided_in_this_method": false}, "notes_on_the_results": {"notes": ["With 2% less and more volume (steps of 0.02 in ln V), and the shape and atoms relaxed, in the same magnetic order, the pressure changes by +2.12 and −1.94 GPa, which is a bulk modulus of 101 GPa. Each 1% of volume changes a by 0.24%, b by 0.22% and c by 0.54%.", "The r²SCAN+U gap changes by +39 meV when squeezed and by −38 meV when stretched, so dE/d ln V is −1.92 eV and dE/dP is 18.9 meV per GPa.", "The least direct gap changes by +25 meV when squeezed and by −26 meV when stretched, so its dE/d ln V is −1.28 eV and its dE/dP is 12.6 meV per GPa.", "The integral of the spin density's size, which is 0.76 μB per atom, changes by −0.64% when squeezed and by +0.66% when stretched, so d ln m/d ln V is 0.32.", "A small strain leads to a lower energy, so the structure may be unstable, and these results are for it with its symmetry kept.", "The remaining notes are on the crystal's structure and ground state.", "The magnetic order is undecided, since the lowest states are too close to rank with confidence.", "The gap depends on the order: in r²SCAN+U and on the same k-points, another state, with a net moment of 4.0 μB per formula unit, has a gap that is 0.07 eV narrower."]}, "run_times": {"this_property": ["r²SCAN+U relaxation in a fixed cell, 6 runs (22 atoms, 192 k-points, spin-polarised): from 19 s (1 step) to 42 s (4 steps) on 16 vCPUs (AMD EPYC), summing to 3.1 min.", "r²SCAN+U single point with band energies, 3 runs (22 atoms, 192 k-points, bands at 62 k-points, spin-polarised): 23 to 26 s each on 16 vCPUs (AMD EPYC), summing to 74 s.", "Together these used 69 vCPU-minutes."]}}